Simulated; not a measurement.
{"formula": "Tl2AuCl4", "space_group": "P4/mmm", "property": "band gap", "method": {"name": "HSE06, without phonons or spin–orbit coupling, but for the values that name the coupling", "program": "dft", "known_error": "We have no test on such magnets, and in our tests on 44 magnetic insulators of 3d metals HSE06 missed the measured gap by 0.7 eV on average."}, "notes": ["Whether the gap is direct is judged in the zone of the magnetic cell, which is twice as large as the crystal's primitive cell and folds its bands.", "That is with the moments along c, and is only an estimate, since a magnet's band edges may be other states in the two methods.", "The remaining notes are on the crystal's structure and ground state.", "r²SCAN+rVV10 can choose the wrong magnetic order, or give one to a crystal that really has none."], "structure": {"cell": {"a": 7.233, "c": 4.031}, "sites": [["Tl", "2e", 0, 0.5, 0.5], ["Au", "1a", 0, 0, 0], ["Cl", "4j", 0.2379, 0.2379, 0]], "relaxed_in": "r²SCAN+rVV10", "starting_structure": "a calculated one from the Alexandria database"}, "values": {"band_gap_eV": 1.75, "gap_type": "indirect", "least_direct_gap_eV": 1.79, "band_gap_with_spin_orbit_eV": 1.73, "sizes_of_the_largest_moments_within_atomic_spheres_μB": {"Au": 0.44, "Cl": 0.11}}, "ground_state": {"method": "r²SCAN+rVV10", "program": "dft", "energy_above_hull_meV_per_atom": 58, "band_gap_eV": 0.78, "band_gap_with_spin_orbit_eV": 0.76, "magnetic_order": "antiferromagnetic"}, "notes_on_the_results": {"notes": ["The gap with spin–orbit coupling is HSE06's, less the 0.02 eV that the coupling takes from the gap in r²SCAN+rVV10 on this structure."]}, "run_times": {"this_property": ["HSE06 single point with band energies (14 atoms, 3×3×3 k-mesh, bands at 5 k-points, spin-polarised): 59 s on 16 vCPUs (Intel Xeon)."]}}